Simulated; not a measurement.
{"formula": "HoGa3", "space_group": "P6_3/mmc", "property": "orbital make-up of the electronic states", "method": {"name": "r²SCAN, with Löwdin's projections of the states", "program": "our DFT code", "known_error": "In our tests on 61 crystals, our DFT code and VASP agreed within 0.05 eV on a centre and 1 point on a share nine times in ten, but another choice of orbitals often changes a share by 10 to 60% of itself, and typically moves a centre by 0.1 eV, or by 0.3 for an early metal's d and 0.7 for a metal's p."}, "notes": ["Our DFT code projects the states on free atoms' orbitals, made orthogonal by Löwdin's method, and our own script averages over energy, so counts and shares are approximate.", "A shell's centre is the mean energy of the middle 80% of its filled states, over all its element's atoms, and its marks are the means around their 10% and 90% points. Its count includes its share of the bonds, so a formally empty shell has one too.", "Energies are from the Fermi level, and states are counted down to −17 eV. A shell may have gaps between its marks, so its centre is a mean and needn't be a level. Weight in a distant band can pull a mark far out, and the centre too.", "Densities of states are of both spins, and are converged to about 5%, except beside narrow peaks and in dips. Those at the Fermi level are averaged over about 0.1 eV, so beside a steep edge they take in its tail.", "The rest of the states lies in shells that aren't named, such as most elements' outer s, or in no orbital, as between the atoms. Most metals' empty p shells aren't projected on, so their neighbours' counts and shares take in part of that weight.", "The d shell of Ho is wide enough to take in part of the neighbours' states, so its weight in the filled states and at the Fermi level can be too high.", "The remaining notes are on the crystal's structure and ground state.", "A real form can lie above another if it is made at high pressure or temperature. DFT can also misrank two forms, as r²SCAN puts rutile above anatase, and hcp Co above bcc.", "Ho is calculated as trivalent, with its 4f electrons held in the core, so their moment and levels are left out. Its PAW file is pslibrary's, regenerated with an added f projector that was set by agreement with VASP."], "structure": {"cell": {"a": 6.089, "c": 13.975}, "sites": [["Ho", "2b", 0, 0, 0.25], ["Ho", "4f", "1/3", "2/3", 0.0934], ["Ga", "6h", 0.5236, 0.0472, 0.25], ["Ga", "12k", 0.1685, 0.337, 0.5812]], "relaxed_in": "r²SCAN", "starting_structure": "a measured one from the Crystallography Open Database"}, "values": {"filled_shells": {"Ho 5d": {"electrons_per_atom": 2.5, "centre_eV": -2.75, "lower_mark_eV": -6.8, "upper_mark_eV": -0.6}, "Ga 4s": {"electrons_per_atom": 1.1, "centre_eV": -6.22, "lower_mark_eV": -9.8, "upper_mark_eV": -2.3}, "Ga 4p": {"electrons_per_atom": 1.9, "centre_eV": -3.45, "lower_mark_eV": -8.3, "upper_mark_eV": -0.8}}, "states_at_the_fermi_level_per_eV_per_atom": 0.34, "mean_states_per_eV_per_atom_in_ranges_from_the_fermi_level": {"−1.5 to 0 eV": 0.39, "−0.3 to 0 eV": 0.34, "0 to 0.3 eV": 0.34, "0 to 1.5 eV": 0.34}, "shares_at_the_fermi_level_percent": {"Ga 4p": 50, "Ho 5d": 29, "Ga 4s": 17, "the rest": 3}, "states_at_the_fermi_level_per_eV_per_atom_of_its_element": {"Ho 5d": 0.4, "Ga 4s": 0.078, "Ga 4p": 0.23}}, "ground_state": {"method": "r²SCAN", "program": "our DFT code", "energy_above_hull_meV_per_atom": 13, "magnetic_order_without_4f_moments": "none"}, "notes_on_the_results": {"notes": ["Within 1.5 eV of the Fermi level the density of states, per eV and atom and averaged over about 0.1 eV, is highest (0.65) at the lower end of that range. Within 1.5 eV of the Fermi level it is lowest (0.27) at −0.35 eV.", "The remaining notes are on the crystal's structure and ground state.", "The crystal lies 13 meV per atom above another structure of this formula, one from the Materials Project in space group P6_3/mmc too but with its atoms arranged differently."]}, "run_times": {"this_property": ["Our DFT code, r²SCAN single point with density of states (24 atoms, 147 k-points, 845-point k-mesh for the density of states): 47 s on 16 vCPUs (AMD EPYC)."]}}